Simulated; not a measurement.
{"formula": "HgSe", "space_group": "F-43m", "property": "the elastic constants, and the bulk, shear and Young's moduli, in a hybrid", "method": {"name": "small strains in a hybrid, starting from the crystal as relaxed in r²SCANh", "program": "dft", "run_in": "r²SCANh", "as_run": ["The DFT code strained the relaxed crystal in r²SCANh. Its stresses are corrected for a coarse k-mesh by runs of r²SCAN. r²SCAN has next to no gap there, so that correction is rough. With unscreened exchange a metal's shear constants may be further off."], "in_general": "The crystal is strained slightly along each independent direction, in the hybrid that relaxed it and its own magnetic order. Each cell's atoms are relaxed on a coarse k-mesh, and r²SCAN's change of stress on a fine one corrects for that, except in a magnetic or correlated insulator, or where a strain nearly closes r²SCAN's gap. The moduli are Hill's means at 0 K. The DFT code relaxes the crystal and each strained cell's atoms, and gives the stresses. Our own scripts combine them and fit the constants."}, "caution": "Some of these results are doubtful; see the notes after them.", "structure": {"cell": {"a": 6.164}, "sites": [["Hg", "4a", 0, 0, 0], ["Se", "4c", 0.25, 0.25, 0.25]], "relaxed_in": "r²SCANh", "starting_structure": "a measured one from the Crystallography Open Database"}, "values": {"bulk_modulus_in_GPa": 52, "shear_modulus_in_GPa": 15, "Young's_modulus_in_GPa": 40}, "notes_on_the_results": {"notes": ["The DFT code strained the relaxed crystal in r²SCANh. Its stresses are corrected for a coarse k-mesh by runs of r²SCAN. r²SCAN has next to no gap there, so that correction is rough. With unscreened exchange a metal's shear constants may be further off.", "Elastic constants in GPa (atoms relaxed under strains of about 2%): C₁₁ = 62.5, C₁₂ = 47.1, C₄₄ = 22.2.", "A polycrystal, by Hill's mean: bulk modulus 52.3 GPa, shear modulus 14.6 GPa, Young's modulus 40.0 GPa, Poisson's ratio 0.37.", "With 1,000 k-points on the coarse mesh in place of 729, the bulk and shear moduli are 52.3 and 14.6 GPa, and single strains' stiffnesses move by up to 1%.", "Held at the hybrid's lattice and not its own, and with its atoms relaxed, r²SCAN gives a bulk modulus of 52.4 GPa and a shear modulus of 13.3 GPa."], "on_the_method": {"caveats": ["With 1,000 k-points on the coarse mesh in place of 729, the bulk and shear moduli are 52.3 and 14.6 GPa, and single strains' stiffnesses move by up to 1%."]}}, "run_times": {"this_calculation": ["r²SCAN relaxation in a fixed cell for the elastic constants (2 atoms, 19×19×19 k-mesh, 1 step): 30 s on 4 vCPUs (AMD EPYC).", "r²SCAN relaxation in a fixed cell for the elastic constants, 2 runs (2 atoms, 19×19×19 k-mesh, 3 steps): 78 to 83 s each on 16 vCPUs (Intel Xeon).", "r²SCANh relaxation in a fixed cell for the elastic constants, 2 runs (2 atoms, 9×9×9 k-mesh, 2 steps): 98 s to 2.0 min each on 16 vCPUs.", "r²SCAN single point for the elastic constants, 6 runs (2 atoms): from 4 s (9×9×9 k-mesh) to 24 s (19×19×19 k-mesh) on 4 vCPUs (AMD EPYC), summing to 71 s.", "r²SCANh single point for the elastic constants, 2 runs (2 atoms, 10×10×10 k-mesh): 68 to 79 s each on 16 vCPUs (Intel Xeon).", "Together these used 2.5 vCPU-hours."]}}